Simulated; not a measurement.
{"formula": "C17H21BrO", "space_group": "P2_1", "property": "refractive index and optical absorption", "method": {"name": "r²SCAN+rVV10 by independent particles, moved to HSE06's gap, without excitons, local fields, phonons or spin–orbit coupling", "program": "dft", "known_error": "In our tests on three crystals of molecules or rare-gas atoms the refractive index was 6 to 9% too high, partly because their relaxed cells are denser than the measured ones."}, "notes": ["Local fields, which are strong in a molecule or a molecular ion, would lower the index most along its bonds, and can halve the birefringence, though they hardly changed a carbonate's.", "The onsets rest on HSE06's gap, which is too narrow in such crystals, and leave out excitons, which lower a real edge and so take back much of that error, or reverse it. In our two tests, that gap lay 0.3 and 0.4 eV above the measured edge of absorption.", "Coordinates of k are in the reciprocal axes of the conventional cell.", "The remaining notes are on the crystal's structure and ground state.", "In a crystal of molecules, the gap in r²SCAN+rVV10 was typically 35 to 45% narrower than by G₀W₀ in our tests."], "structure": {"cell": {"a": 4.548, "b": 9.705, "c": 16.263, "beta": 91.14}, "sites": [["C", "2a", 0.0061, 0, 0.3349], ["C", "2a", 0.0312, 0.7634, 0.1461], ["C", "2a", 0.0444, 0.8714, 0.2854], ["C", "2a", 0.0521, 0.3536, 0.9955], ["C", "2a", 0.0874, 0.3784, 0.8], ["C", "2a", 0.0803, 0.5053, 0.3078], ["C", "2a", 0.1216, 0.2555, 0.9364], ["C", "2a", 0.1202, 0.3622, 0.4357], ["C", "2a", 0.185, 0.7572, 0.3109], ["C", "2a", 0.1888, 0.6284, 0.259], ["C", "2a", 0.186, 0.3534, 0.073], ["C", "2a", 0.2409, 0.6159, 0.4401], ["C", "2a", 0.2466, 0.4839, 0.3891], ["C", "2a", 0.3312, 0.1555, 0.9557], ["C", "2a", 0.3499, 0.7399, 0.3911], ["C", "2a", 0.3912, 0.2513, 0.0907], ["C", "2a", 0.4671, 0.1527, 0.0332], ["H", "2a", 0.0347, 0.4785, 0.8274], ["H", "2a", 0.0145, 0.6348, 0.4595], ["H", "2a", 0.1137, 0.8785, 0.5529], ["H", "2a", 0.1134, 0.931, 0.0186], ["H", "2a", 0.0932, 0.4129, 0.2696], ["H", "2a", 0.1104, 0.0874, 0.3043], ["H", "2a", 0.1526, 0.0231, 0.6801], ["H", "2a", 0.094, 0.9929, 0.3975], ["H", "2a", 0.1275, 0.4304, 0.1181], ["H", "2a", 0.2285, 0.5253, 0.6617], ["H", "2a", 0.14, 0.2666, 0.4007], ["H", "2a", 0.2313, 0.3479, 0.4952], ["H", "2a", 0.2663, 0.7833, 0.1361], ["H", "2a", 0.3286, 0.3732, 0.7983], ["H", "2a", 0.3399, 0.8335, 0.428], ["H", "2a", 0.3746, 0.6033, 0.4965], ["H", "2a", 0.387, 0.078, 0.9105], ["H", "2a", 0.417, 0.6089, 0.2395], ["H", "2a", 0.3703, 0.5745, 0.9519], ["H", "2a", 0.4766, 0.4606, 0.3754], ["H", "2a", 0.4167, 0.2238, 0.6226], ["O", "2a", 0.0024, 0.6356, 0.1876], ["Br", "2a", 0.4262, 0.7466, 0.8028]], "relaxed_in": "r²SCAN+rVV10", "starting_structure": "a measured one from the Crystallography Open Database"}, "values": {"refractive_index_at_long_wavelengths": 1.71, "electronic_permittivity": 2.91, "refractive_index_at_589_nm": 1.74, "refractive_index_at_589_nm_by_polarisation": {"at 29° from a": 1.64, "along b": 1.73, "at 30° from c": 1.83}, "birefringence_at_long_wavelengths": 0.167, "birefringence_at_589_nm": 0.185, "abbe_number": 33, "onset_of_direct_absorption_at_1_per_μm_eV": 4.88, "onset_above_band_gap_eV": 0.33, "onset_of_direct_absorption_at_10_per_μm_eV": 5.16, "direct_absorption_at_589_nm_per_μm": 0, "efficiency_of_an_ideal_solar_cell_0.5_μm_thick_by_direct_absorption_percent": 0.0}, "ground_state": {"method": "r²SCAN+rVV10", "program": "dft", "energy_above_hull_meV_per_atom": 135, "magnetic_order": "none"}, "notes_on_the_results": {"notes": ["Every transition is moved up by 0.91 eV, which makes the least direct gap 4.86 eV, as in HSE06. The band gap in HSE06 is 4.55 eV, and without phonons nothing is absorbed between the two.", "The transition across r²SCAN+rVV10's least direct gap, at the zone-boundary point k = (0.5, 0, −0.5), is weak: its Kane energy 2|p|²/m is 0.01 eV, as a mean over polarisations. Several states lie at each end, and the Kane energy is summed over those at one end. The first transition at that point whose mean Kane energy is 1 eV or more lies 0.36 eV higher.", "Some polarisation reaches 1 per μm at 4.87 eV, and at 5.10 eV all of them do, a spread of 0.24 eV. The first polarisation lies along c and the last along b, 90° apart. In between, the strongest absorption falls back to 2.0 per μm, at 4.96 eV.", "Up to 12 eV, the mean ε₂, smoothed by 0.1 eV, has peaks of 3.0 at 5.7 eV, 4.6 at 6.1 eV, 0.65 at 7.5 eV and 2.0 at 9.3 eV.", "The remaining notes are on the crystal's structure and ground state.", "Its volume ends 8% smaller than in the measured structure from which it began. The calculation leaves out thermal and zero-point expansion."]}, "run_times": {"this_property": ["HSE06 single point with band energies (80 atoms, 8 k-points, bands at 4 k-points): 31 s on 32 vCPUs (AMD EPYC).", "r²SCAN+rVV10 single point with independent-particle optics (80 atoms, 30 k-points, 284 bands, k·p interpolation between the k-points): 1.9 min on 16 vCPUs (Intel Xeon).", "r²SCAN+rVV10 single point with independent-particle optics (80 atoms, 30 k-points, 1 k-point for the optics, 117 empty bands): 53 s on 16 vCPUs (Intel Xeon).", "Together these used 60 vCPU-minutes."]}}